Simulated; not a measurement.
{"formula": "GdAl0.875Sc0.125O3", "space_group": "Pnma", "property": "random alloy", "of": {"alloy": "GdAl1-xScxO3", "x": 0.125}, "method": {"name": "r²SCAN on a special quasirandom cell of 80 atoms, at 0 K and without the entropy of mixing; the gap is HSE06's without spin–orbit coupling, from that cell's highest filled level to its lowest empty one", "program": "The DFT code, and icet 4.0 for the arrangement"}, "notes": ["The gap is that of one small arrangement, whose outermost levels may lie on a few atoms, so it can differ in a larger cell.", "In our tests two codes' mixing energies differed by up to 1.3 meV per atom, which here would be 0.06 eV in the interaction parameter.", "r²SCAN can choose the wrong magnetic order for an end member, or give one to a crystal that really has none.", "The cell holds only 2 Sc atoms, so it is a rough stand-in for a random alloy.", "The distances are means over each shared site's 6 nearest atoms.", "Our list of phases has no other structure of this formula, so none was compared."], "values": {"band_gap_eV": 6.78, "mixing_energy_meV_per_atom": 14.6, "interaction_parameter_eV_per_shared_site": 0.665, "formation_energy_eV_per_atom": -3.592, "net_spin_moment_μB_per_atom": 0.0, "mean_sizes_of_spin_moments_in_atomic_spheres_μB": {"Gd": 6.86}, "density_g_per_cm3": 7.3, "volume_Å3_per_atom": 10.66, "volume_above_vegards_law_percent": 0.4, "mean_nearest_neighbour_distances_Å": {"Al–O": 1.92, "Sc–O": 2.04}}, "structure": {"cell": {"a": 5.381, "b": 7.507, "c": 5.278}, "sites": [["Gd", "4c", 0.0459, 0.25, 0.4895], [{"Al": 0.875, "Sc": 0.125}, "4a", 0, 0, 0], ["O", "4c", 0.4802, 0.25, 0.5809], ["O", "8d", 0.2099, 0.543, 0.7103]], "relaxed_in": "r²SCAN", "starting_structure": "one between the relaxed GdAlO3 and GdScO3, both begun in the structure of GdAlO3, which is a measured one from the Crystallography Open Database"}, "ground_state": {"method": "r²SCAN", "program": "dft", "energy_above_hull_meV_per_atom": 17}, "notes_on_the_results": {"notes": ["The cell's spins were started in the antiferromagnetic order that was found for GdAlO3. No other start was tried, so a lower state may exist, and a real alloy's spins may be disordered. The mixing energy is taken from each end member's own lowest state, which for GdScO3 is antiferromagnetic.", "The structure is the supercell's average, in GdAlO3's symmetry, and the atoms lie up to 0.16 Å from its sites. A learned potential took the relaxation's first steps, and DFT finished it.", "The formation energy is relative to ferromagnetic hcp Gd, fcc Al, hcp Sc (ferromagnetic in r²SCAN, unlike the real metal; the moments lower it by about 40 meV per atom) and O₂ molecules."], "on_the_method": {"known_error": "In our tests on 19 crystals other than halides to which it gave over 6 eV, HSE06 missed the measured gap, mostly an edge of absorption, by 0.65 eV on average, and was usually too narrow."}}, "run_times": {"this_property": ["r²SCAN single point, 23 runs (20 atoms, spin-polarised): from 13 s (54 k-points, light settings) to 69 s (200 k-points) on 4 vCPUs, summing to 9.2 min.", "r²SCAN single point, 22 runs (spin-polarised): from 7 s (40 atoms, 3×3×3 k-mesh, light settings) to 3.7 min (80 atoms, 48 k-points) on 16 vCPUs (AMD EPYC), summing to 9.5 min.", "r²SCAN relaxation, 4 runs (spin-polarised): from 8 s (20 atoms, 54 k-points, 6 steps) to 4.5 min (80 atoms, 3×3×3 k-mesh, 6 steps) on 16 vCPUs (AMD EPYC), summing to 5.2 min.", "r²SCAN single point with band energies, 5 runs (spin-polarised): from 27 s (20 atoms, 150 k-points, bands at 4 k-points) to 6.2 min (80 atoms, 48 k-points, bands at 37 k-points) on 16 vCPUs (AMD EPYC), summing to 14 min.", "r²SCAN single point with band energies, 2 runs (20 atoms, 200 k-points, spin-polarised): 1.7 min (bands at 22 k-points) and 2.5 min (bands at 18 k-points) on 4 vCPUs (Intel Xeon Platinum 8488C).", "The learned potential PET-OMat, first guess at the structure, which DFT may not use (20 atoms): 7 s on 4 vCPUs (Intel Xeon).", "The learned potential PET-OMat, relaxations of the shaken end members, with the choice of their supercell (80 atoms): 28 s on 4 vCPUs (Intel Xeon).", "icet and the learned potential PET-OMat, search for a special quasirandom structure, and its relaxation to start DFT from (80 atoms): 30 s on 4 vCPUs (Intel Xeon).", "HSE06 single point with band energies (80 atoms, 8 k-points, bands at 1 k-point, spin-polarised): 3.8 min on 32 vCPUs (AMD EPYC).", "Together these used 11 vCPU-hours.", "Its runs, timed or not, include those on its pure end members."]}}